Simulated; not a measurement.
{"formula": "Rb2BeGeCl6", "space_group": "R3m", "property": "refractive index and optical absorption", "method": {"name": "r²SCAN+rVV10 by independent particles, moved to HSE06's gap, without excitons, local fields, phonons or spin–orbit coupling", "program": "dft", "known_error": "In our tests on 54 crystals with direct gaps over 1.2 eV, it missed the refractive index measured below the gap by 3% on average, while Abbe numbers were about a quarter too high, and absorption near the edge was often only half the measured."}, "notes": ["The onsets rest on HSE06's gap, which is too narrow in such halides, and leave out excitons, which lower a real edge and so take back part of that error. In our tests on five, that gap lay from 1.5 eV under the measured edge of absorption to 0.3 above it.", "Coordinates of k are in the reciprocal axes of the conventional cell.", "The remaining notes are on the crystal's structure and ground state.", "The gap of a halide in r²SCAN+rVV10 is typically 25 to 35% too narrow, by our tests."], "structure": {"cell": {"a": 7.07, "c": 19.747}, "sites": [["Rb", "3a", 0, 0, 0], ["Rb", "3a", 0, 0, 0.4952], ["Be", "3a", 0, 0, 0.7039], ["Ge", "3a", 0, 0, 0.2436], ["Cl", "9b", 0.1689, 0.8311, 0.8494], ["Cl", "9b", 0.1775, 0.8225, 0.3604]], "relaxed_in": "r²SCAN+rVV10", "starting_structure": "a calculated one from the Alexandria database"}, "values": {"refractive_index_at_long_wavelengths": 1.73, "electronic_permittivity": 2.98, "refractive_index_at_589_nm": 1.76, "refractive_index_at_589_nm_by_polarisation": {"across c": 1.78, "along c": 1.73}, "birefringence_at_long_wavelengths": 0.043, "birefringence_at_589_nm": 0.047, "abbe_number": 29, "onset_of_direct_absorption_at_1_per_μm_eV": 4.65, "onset_above_band_gap_eV": 0.18, "onset_of_direct_absorption_at_10_per_μm_eV": 4.77, "direct_absorption_at_589_nm_per_μm": 0, "efficiency_of_an_ideal_solar_cell_0.5_μm_thick_by_direct_absorption_percent": 0.0}, "ground_state": {"method": "r²SCAN+rVV10", "program": "dft", "energy_above_hull_meV_per_atom": 55, "magnetic_order": "none"}, "notes_on_the_results": {"notes": ["Every transition is moved up by 0.60 eV, which makes the least direct gap 4.63 eV, as in HSE06. The band gap in HSE06 is 4.47 eV, and without phonons nothing is absorbed between the two.", "The transition across r²SCAN+rVV10's least direct gap, at the zone-boundary point k = (0, 0, 1.5), is allowed: its Kane energy 2|p|²/m is 2.10 eV, as a mean over polarisations (0.00 across c and 6.3 along c).", "The polarisations' onsets lie close together: their spread, from where one reaches 1 per μm to where all do, is 0.05 eV.", "Up to 12 eV, the mean ε₂, smoothed by 0.1 eV, has peaks of 1.9 at 5.0 eV, 2.9 at 5.9 eV, 3.1 at 8.0 eV and 3.7 at 10.0 eV.", "The remaining notes are on the crystal's structure and ground state.", "The crystal's relaxation began in space group R3 with 10 atoms in the primitive cell, and ended within 0.03 Å of the higher symmetry of space group R3m."]}, "run_times": {"this_property": ["HSE06 single point with band energies (10 atoms, 25 k-points, bands at 4 k-points): 39 s on 16 vCPUs (Intel Xeon).", "r²SCAN+rVV10 single point with independent-particle optics (10 atoms, 4×4×4 k-mesh, 89 bands, k·p interpolation between the k-points): 63 s on 4 vCPUs (Intel Xeon).", "r²SCAN+rVV10 single point with independent-particle optics (10 atoms, 4×4×4 k-mesh, 1 k-point for the optics, 25 empty bands): 62 s on 4 vCPUs (Intel Xeon).", "Together these used 19 vCPU-minutes."]}}